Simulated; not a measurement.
{"formula": "Tl3MgCd2F9", "space_group": "P-3m1", "property": "effective masses", "method": {"name": "r²SCAN without spin–orbit coupling or phonons, as the bare bands' conductivity masses, averaged over each edge's carriers at 300 K", "program": "The DFT code and BoltzTraP2 26.3.1", "known_error": "Without spin–orbit coupling, masses in compounds of Tl, Pb, Bi, Po or At can be far off, and in our tests on two lead chalcogenides were about four times the measured ones or more."}, "notes": ["A carrier's mass is the harmonic mean over directions.", "The distance to the next band is the least at one k-point, among the states within 0.1 eV of the edge.", "Spin–orbit coupling on its heavy atoms can change the masses markedly.", "The remaining notes are on the crystal's structure and ground state.", "Without spin–orbit coupling, the gap in r²SCAN of a halide of Tl or Pb is typically about 10% too narrow.", "With spin–orbit coupling a gap in r²SCAN is usually too narrow, so it needn't be nearer the real one than the gap without."], "caution": "Some of these results are doubtful; see the notes after them.", "structure": {"cell": {"a": 6.057, "c": 7.425}, "sites": [["Tl", "1a", 0, 0, 0], ["Tl", "2d", "1/3", "2/3", 0.3269], ["Mg", "1b", 0, 0, 0.5], ["Cd", "2d", "1/3", "2/3", 0.8164], ["F", "3e", 0.5, 0, 0], ["F", "6i", 0.1558, 0.8442, 0.6542]], "relaxed_in": "r²SCAN", "starting_structure": "a calculated one from the Alexandria database"}, "values": {"electron_mass_mₑ": 0.57, "electron_masses_by_direction_mₑ": {"in the ab plane": 0.58, "along c": 0.55}, "electron_density_of_states_mass_mₑ": 1.2, "effective_density_of_conduction_states_at_300_K_per_cm3": 3.5e+19, "conduction_bottom_at": "L", "distance_to_the_next_conduction_band_eV": 0.8, "hole_mass_mₑ": 2.3, "hole_masses_by_direction_mₑ": {"in the ab plane": 2.2, "along c": 2.2}, "hole_density_of_states_mass_mₑ": 14, "effective_density_of_valence_states_at_300_K_per_cm3": 1.4e+21, "valence_top_at": "L", "distance_to_the_next_valence_band_eV": 0.0}, "ground_state": {"method": "r²SCAN", "program": "dft", "energy_above_hull_meV_per_atom": 0, "magnetic_order": "none"}, "notes_on_the_results": {"notes": ["HSE06 puts the valence top at M, so the holes' masses may differ from these.", "A check of the slopes at some points suggests that the interpolation makes the holes about 8% too heavy."]}, "run_times": {"this_property": ["r²SCAN single point with band energies (15 atoms, 36 k-points, bands at 38 k-points): 11 s on 4 vCPUs (AMD EPYC).", "r²SCAN single point with band energies, 5 runs (15 atoms, 36 k-points): from 7 s (bands at 274 k-points) to 18 s (bands at 320 k-points) on 16 vCPUs (AMD EPYC), summing to 64 s.", "BoltzTraP2, band interpolation and Boltzmann transport (15 atoms, 5 bands, 763 irreducible k-points): 23 s on 4 vCPUs (AMD EPYC).", "Together these used 19 vCPU-minutes."]}}